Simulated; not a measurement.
{"formula": "YZnAl3", "space_group": "I4mm", "property": "orbital make-up of the electronic states", "method": {"name": "r²SCAN, with Löwdin's projections of the states", "program": "our DFT code", "known_error": "In our tests on 61 crystals, our DFT code and VASP agreed within 0.05 eV on a centre and 1 point on a share nine times in ten, but another choice of orbitals often changes a share by 10 to 60% of itself, and typically moves a centre by 0.1 eV, or by 0.3 for an early metal's d and 0.7 for a metal's p."}, "notes": ["Our DFT code projects the states on free atoms' orbitals, made orthogonal by Löwdin's method, and our own script averages over energy, so counts and shares are approximate.", "A shell's centre is the mean energy of the middle 80% of its filled states, over all its element's atoms, and its marks are the means around their 10% and 90% points. Its count includes its share of the bonds, so a formally empty shell has one too.", "In our tests against measurement (in arXiv:1505.05245 and arXiv:2007.11150), r²SCAN put the d states of Zn and Cd 1.6 to 3.2 eV too high.", "Energies are from the Fermi level, and states are counted down to −17 eV. A shell may have gaps between its marks, so its centre is a mean and needn't be a level. Weight in a distant band can pull a mark far out, and the centre too.", "Densities of states are of both spins, and are converged to about 5%, except beside narrow peaks and in dips. Those at the Fermi level are averaged over about 0.1 eV, so beside a steep edge they take in its tail.", "The rest of the states lies in shells that aren't named, such as most elements' outer s, or in no orbital, as between the atoms. Most metals' empty p shells aren't projected on, so their neighbours' counts and shares take in part of that weight.", "The d shell of Y is wide enough to take in part of the neighbours' states, so its weight in the filled states and at the Fermi level can be too high."], "values": {"filled_shells": {"Y 4d": {"electrons_per_atom": 2.3, "centre_eV": -2.58, "lower_mark_eV": -6.5, "upper_mark_eV": -0.6}, "Zn 3d": {"electrons_per_atom": 9.9, "centre_eV": -8.34, "lower_mark_eV": -8.5, "upper_mark_eV": -8.1}, "Al 3p": {"electrons_per_atom": 2.4, "centre_eV": -3.85, "lower_mark_eV": -8.0, "upper_mark_eV": -1.3}}, "states_at_the_fermi_level_per_eV_per_atom": 0.32, "mean_states_per_eV_per_atom_in_ranges_from_the_fermi_level": {"−1.5 to 0 eV": 0.26, "−0.3 to 0 eV": 0.24, "0 to 0.3 eV": 0.42, "0 to 1.5 eV": 0.52}, "shares_at_the_fermi_level_percent": {"Y 4d": 34, "Al 3p": 32, "Zn 3d": 1, "the rest": 33}, "states_at_the_fermi_level_per_eV_per_atom_of_its_element": {"Y 4d": 0.53, "Zn 3d": 0.011, "Al 3p": 0.17}}, "structure": {"cell": {"a": 4.141, "c": 10.963}, "sites": [["Y", "2a", 0, 0, 0], ["Zn", "2a", 0, 0, 0.3894], ["Al", "2a", 0, 0, 0.6073], ["Al", "4b", 0, 0.5, 0.2554]], "relaxed_in": "r²SCAN", "starting_structure": "a calculated one from the Alexandria database"}, "ground_state": {"method": "r²SCAN", "program": "our DFT code", "energy_above_hull_meV_per_atom": 33, "magnetic_order": "none"}, "notes_on_the_results": {"notes": ["Within 1.5 eV of the Fermi level the density of states, per eV and atom and averaged over about 0.1 eV, is highest (0.67) at +1.20 eV. Within 1.5 eV of the Fermi level it is lowest (0.17) at −0.70 eV."]}, "run_times": {"this_property": ["Our DFT code, r²SCAN single point with density of states (5 atoms, 9×9×9 k-mesh, 17×17×17 k-mesh for the density of states): 36 s on 4 vCPUs (AMD EPYC)."]}}